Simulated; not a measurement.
{"formula": "Ti5TaRh2", "space_group": "I4/mmm", "property": "electric field gradients and quadrupole couplings", "method": {"name": "r²SCAN", "program": "dft", "known_error": "In our tests on 74 crystals, none a known magnet or with a U, 83 quadrupole couplings lay typically 10% from the measured ones, but small ones can be far off, and in four salts with nearly degenerate d orbitals Fe's Mössbauer splittings were mostly 1.6 to 3 times too large."}, "notes": ["The gradients are for atoms at rest. Vzz is the tensor's principal value of largest size. A coupling is the size of eQVzz/h, for the isotope's tabulated quadrupole moment Q (Stone, IAEA, INDC(NDS)-0833, 2021). A site's number counts its element's sites in the structure's order.", "Spin–orbit coupling is left out, which can move the gradients at and beside Ta. In our tests it moved some heavy elements' by next to nothing, and Bi's in Bi₂Se₃ by over half.", "The remaining notes are on the crystal's structure and ground state.", "r²SCAN can give a metal moments that are too large, or that the real one lacks, and can choose the wrong order."], "caution": "Some of these results are doubtful; see the notes after them.", "values": {"sites": {"Ti1": {"Vzz_1e21_V_per_m2": -3.12, "asymmetry": 0.13, "Vzz_axis": "along c", "isotope": "49Ti", "quadrupole_coupling_size_MHz": 18.7, "highest_NQR_line_MHz": 3.99}, "Ti2": {"Vzz_1e21_V_per_m2": 2.44, "asymmetry": 0.21, "Vzz_axis": "towards a neighbouring Ti", "isotope": "49Ti", "quadrupole_coupling_size_MHz": 14.6, "highest_NQR_line_MHz": 3.11}, "Ta": {"Vzz_1e21_V_per_m2": -15.8, "asymmetry": 0.1, "isotope": "181Ta", "quadrupole_coupling_size_MHz": 1209, "highest_NQR_line_MHz": 259}, "Rh": {"Vzz_1e21_V_per_m2": 9.28, "asymmetry": 0.24}}}, "structure": {"cell": {"a": 6.37, "c": 6.211}, "sites": [["Ti", "2a", 0, 0, 0], ["Ti", "8f", 0.25, 0.25, 0.25], ["Ta", "2b", 0, 0, 0.5], ["Rh", "4c", 0, 0.5, 0]], "relaxed_in": "r²SCAN", "starting_structure": "a calculated one from the Alexandria database"}, "ground_state": {"method": "r²SCAN", "program": "dft", "energy_above_hull_meV_per_atom": 95, "magnetic_order": "antiferromagnetic"}, "notes_on_the_results": {"notes": ["At Ta and Rh, a coarser mesh of k-points may change the gradient by up to a quarter, or by 0.04 × 10²¹ V/m² where it is small.", "The gradients are those of the magnetic state, whose order, uneven filling of the orbitals or slight distortion can give a site a gradient or an asymmetry that the structure's symmetry forbids. Where it makes a site's atoms differ, the largest is given. Vzz runs from +2.09 to +2.44 at Ti2. An NQR line leaves out the hyperfine field of that order, which would split it.", "The remaining notes are on the crystal's structure and ground state.", "The crystal's relaxation began in space group I4mm with 8 atoms in the primitive cell, and ended within 0.03 Å of the higher symmetry of space group I4/mmm.", "In its magnetic order, a distortion strains the crystal by up to 0.5%, which is averaged out in the structure that is given."]}, "run_times": {"this_property": ["r²SCAN single point with electric field gradients, 2 runs (16 atoms, spin-polarised): 55 s (800 k-points) and 68 s (360 k-points) on 16 vCPUs."]}}